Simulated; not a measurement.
{"formula": "Fe6Ni5Zn", "space_group": "Cmmm", "property": "magnetocrystalline anisotropy and orbital moments", "method": {"name": "r²SCAN with spin–orbit coupling, in the projected form, by second variation, summed by tetrahedra, without the spins' canting", "program": "dft", "known_error": "On 20 ferromagnetic metals in our tests, given their measured structures and orders, it had the measured easy direction for 16 and the anisotropy constant within a factor of two for 10, but another order can reverse its sign. r²SCAN has no unique form for spins that can tilt. On 60 random magnets with small cells, in the DFT code but with smearing, older PAW data and coarser k-meshes, the spin–orbit part in its multicollinear form, which we trust less, differed from the projected form's by a median of 21%, and had the other sign for 6."}, "notes": ["The anisotropy field is 2K/M, the magnetic hardness is √(K/μ₀M²), and the bound on the energy product is for a coercivity as large as that field.", "The anisotropy is for 0 K, and includes the dipolar energy. We haven't tested the orbital moments against measurements.", "An element's sites are numbered as they come in the structure.", "The remaining notes are on the crystal's structure and ground state.", "r²SCAN puts the magnetic metals Cr, Fe and Co too low in energy beside many of their compounds, so one that has been made can seem unstable, most of all where that element is among its competing phases.", "r²SCAN can give a metal moments that are too large, or that the real one lacks, and can choose the wrong order."], "values": {"anisotropy_constant_MJ_per_m3": 0.39, "anisotropy_energy_meV_per_magnetic_atom": 0.03, "easy_axis": "c", "hard_axis": "b", "direction_is_clear_of_the_k_point_error": true, "anisotropy_field_T": 0.56, "magnetic_hardness_parameter": 0.4, "bound_on_the_energy_product_kJ_per_m3": 524, "spin_magnetisation_T": 1.74, "orbital_moments_μB": {"spins along c": {"Fe1": 0.055, "Fe2": 0.053, "Ni1": 0.043, "Ni2": 0.04, "Ni3": 0.052, "Zn": -0.002}, "spins along a": {"Fe1": 0.053, "Fe2": 0.05, "Ni1": 0.049, "Ni2": 0.044, "Ni3": 0.05, "Zn": -0.003}}}, "structure": {"cell": {"a": 3.555, "b": 10.603, "c": 7.25}, "sites": [["Fe", "4k", 0, 0, 0.2422], ["Fe", "8n", 0, 0.3315, 0.2445], ["Ni", "2b", 0.5, 0, 0], ["Ni", "4i", 0, 0.1665, 0], ["Ni", "4j", 0, 0.1678, 0.5], ["Zn", "2c", 0.5, 0, 0.5]], "relaxed_in": "r²SCAN", "starting_structure": "a calculated one from the Alexandria database"}, "ground_state": {"method": "r²SCAN", "program": "dft", "energy_above_hull_meV_per_atom": 35, "magnetic_order": "ferromagnetic"}, "notes_on_the_results": {"notes": ["Spin–orbit coupling is added to the collinear state by second variation. In r²SCAN the spin moments within atomic spheres are Fe1 2.93, Fe2 2.92, Ni1 0.82, Ni2 0.78, Ni3 0.77, Zn −0.07 μB. The magnetic atoms are taken to be those of Fe1, Fe2, Ni1, Ni2 and Ni3.", "The easiest direction is c. Spins along a cost 0.0300 meV per magnetic atom more, and along b, the hardest, 0.0433. The barrier between the first two is K = 0.387 MJ/m³, to within about 0.023 from the k-points and how they are summed.", "In meV per magnetic atom, the energy along a less that along c is made of +0.057 from spin–orbit coupling in second variation with smearing, −0.004 from removing the smearing and −0.023 from the dipolar fields between the atoms (without a sample's shape). Half the change in each element's spin–orbit energy is Fe +0.083, Ni −0.027, Zn +0.000. That splits what two elements cause together equally between them, and would add up to the first part if second order were exact.", "Orbital moments are means over a site's atoms, projected on orthogonalised (Löwdin) atomic orbitals, in second variation, and positive where parallel to the atom's spin.", "The dipolar part is summed over the spin density of the run without spin–orbit coupling. It leaves out each atom's field on itself, taking an atom to be all the points that lie nearest to it.", "In its projected form, r²SCAN sees the spin density only along the direction that is being tested, so a tilt of the spins away from that direction has no exchange field. Symmetry lets the spins cant when they lie along some of these directions. The projected form leaves out the energy of that canting, which can exceed the whole anisotropy, and reverse its sign.", "The finest k-mesh has 2,592 points. The directions' energies are summed on it by tetrahedra, which have no smearing but converge more slowly with the k-mesh. The density, the spin and orbital moments and the elements' shares have a Gaussian smearing of 0.1 eV. The PAW data and the cutoff, of 561 eV, are the defaults of the DFT code."]}, "run_times": {"this_property": ["r²SCAN single point (12 atoms, 324 k-points, spin-polarised): 19 s on 8 vCPUs (Intel Xeon).", "NumPy and SciPy, dipolar sum over the spin density: 4 s on 8 vCPUs (Intel Xeon).", "r²SCAN single point with force-theorem magnetic anisotropy, continued from the converged state (12 atoms, 324 k-points, 2,592-point k-mesh for the non-self-consistent bands, spin-polarised): 4.2 min on 8 vCPUs (Intel Xeon).", "Together these used 37 vCPU-minutes."]}}